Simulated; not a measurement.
{"formula": "La2Zr3Zn2", "space_group": "R3m", "property": "Bader charges", "method": {"name": "r²SCAN, with Bader's analysis of the density", "program": "our DFT code", "known_error": "In our tests on over 100 crystals, our DFT code's and VASP's mean charges of an element differed by 0.01 e in the median, and by about 0.3 e at most, in perchlorates, where our DFT code's match a calculation with all the electrons."}, "notes": ["Sites are numbered by element in the order of the structure's list, and are given only where an element's atoms differ by 0.05 e or more.", "A Bader charge is not an oxidation state: in a salt it's usually smaller, and in an alloy it also counts how the atoms share the space.", "Our own script averages the atoms' charges, and gives any maximum of the density on a bond between two like atoms of a non-metal or metalloid to those atoms.", "Electrons between the atoms, as in an electride, count as an atom's unless the density has a maximum there."], "structure": {"cell": {"a": 5.148, "c": 22.682}, "sites": [["La", "3a", 0, 0, 0], ["La", "3a", 0, 0, 0.4375], ["Zr", "3a", 0, 0, 0.181], ["Zr", "3a", 0, 0, 0.582], ["Zr", "3a", 0, 0, 0.8518], ["Zn", "3a", 0, 0, 0.2994], ["Zn", "3a", 0, 0, 0.7162]], "relaxed_in": "r²SCAN", "starting_structure": "a calculated one from the Open Quantum Materials Database"}, "values": {"mean_charges_e": {"La": 1.0, "Zr": 0.07, "Zn": -1.11}, "charges_of_unlike_sites_e": {"La1": 1.04, "La2": 0.96, "Zr1": -0.22, "Zr2": 0.71, "Zr3": -0.27}, "mean_basin_volumes_Å3": {"La": 25.1, "Zr": 24.6, "Zn": 24.6}}, "ground_state": {"method": "r²SCAN", "program": "our DFT code", "energy_above_hull_meV_per_atom": 98, "magnetic_order": "none"}, "run_times": {"this_property": ["Our DFT code, r²SCAN single point with Bader charges (7 atoms, 500 k-points): 36 s on 4 vCPUs (AMD EPYC)."]}}